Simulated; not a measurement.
{"formula": "CrCo2Ru", "space_group": "P4/mmm", "property": "plasma frequency and Fermi velocity", "method": {"name": "r²SCAN", "program": "The DFT code and BoltzTraP2 26.3.1", "known_error": "In our tests on 28 metals, its plasma frequencies missed the measured ones by 13% in the median and were mostly too high, most of all in the magnets Fe and FeSn, at 1.7 and 2.6 times the measured."}, "notes": ["BoltzTraP2 interpolated the bands from 360 irreducible k-points. The sums over the Fermi surface are at 300 K, without spin–orbit coupling. The plasma frequency is Drude's, unscreened. All electrons are taken to have one mean free path λ, which isn't calculated. Correlations that make electrons heavier are left out.", "These are the figures of the magnetic order that is given, and can change much with that order.", "The remaining notes are on the crystal's structure and ground state.", "r²SCAN puts the magnetic metals Cr, Fe and Co too low in energy beside many of their compounds, so one that has been made can seem unstable, most of all where that element is among its competing phases.", "r²SCAN can give a metal moments that are too large, or that the real one lacks, and can choose the wrong order."], "caution": "The crystal's structure or ground state is in some doubt; see the notes after the results.", "values": {"plasma_frequency_eV": 4.37, "rms_fermi_velocity_1e5_m_per_s": 3.55, "resistivity_times_mean_free_path_1e-16_ohm_m2": 10.1, "lowest_plasma_frequency_eV": 4.16, "highest_plasma_frequency_eV": 4.77, "resistivity_times_mean_free_path_along_best_axis_1e-16_ohm_m2": 8.3, "resistivity_times_mean_free_path_along_worst_axis_1e-16_ohm_m2": 11.3, "spin_polarisation_of_current_percent": -30}, "structure": {"cell": {"a": 3.603, "c": 3.763}, "sites": [["Cr", "1a", 0, 0, 0], ["Co", "2e", 0, 0.5, 0.5], ["Ru", "1c", 0.5, 0.5, 0]], "relaxed_in": "r²SCAN", "starting_structure": "a calculated one from the Alexandria database"}, "ground_state": {"method": "r²SCAN", "program": "dft", "energy_above_hull_meV_per_atom": 97, "magnetic_order": "ferrimagnetic"}, "notes_on_the_results": {"notes": ["The plasma frequency is 4.16 eV in the ab plane and 4.77 along c, with a root mean square of 4.37.", "The resistivity times λ is 11.3 × 10⁻¹⁶ Ω m² in the ab plane and 8.30 along c, with a harmonic mean of 10.1.", "The mean plasma frequency is 2.60 eV for the majority spin and 3.52 eV for the minority spin, which add in squares. In these sums the two spins have 0.14 and 0.57 states per eV and atom, with root-mean-square velocities of 4.80 and 3.18 × 10⁵ m/s. With one relaxation time, the current's spin polarisation is 30%, in favour of the minority spin.", "The remaining notes are on the crystal's structure and ground state.", "The ground state leaves out spin–orbit coupling, which is strong on Ru, and can change or remove the moments, and with them the order and any gap."]}, "run_times": {"this_property": ["r²SCAN single point with band energies (4 atoms, 4,056 k-points, bands at 147 k-points, spin-polarised): 24 s on 4 vCPUs (AMD EPYC).", "r²SCAN single point with band energies, 2 runs (4 atoms, 4,056 k-points, spin-polarised): 14 s (bands at 320 k-points) and 15 s (bands at 360 k-points) on 16 vCPUs (AMD EPYC).", "BoltzTraP2, band interpolation and Boltzmann transport, 2 runs (4 atoms, 13 bands): 11 s (147 irreducible k-points) and 13 s (360 irreducible k-points) on 4 vCPUs (Intel Xeon).", "Together these used 11 vCPU-minutes."]}}